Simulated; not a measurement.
{"formula": "Ba5Sr3", "space_group": "Pmm2", "property": "Bader charges", "method": {"name": "r²SCAN, with Bader's analysis of the density", "program": "our DFT code", "known_error": "In our tests on over 100 crystals, our DFT code's and VASP's mean charges of an element differed by 0.01 e in the median, and by about 0.3 e at most, in perchlorates, where our DFT code's match a calculation with all the electrons."}, "notes": ["Sites are numbered by element in the order of the structure's list, and are given only where an element's atoms differ by 0.05 e or more.", "A Bader charge is not an oxidation state: in a salt it's usually smaller, and in an alloy it also counts how the atoms share the space.", "Our own script averages the atoms' charges, and gives any maximum of the density on a bond between two like atoms of a non-metal or metalloid to those atoms.", "Electrons between the atoms, as in an electride, count as an atom's unless the density has a maximum there."], "caution": "The crystal's structure or ground state is in some doubt; see the notes after the results.", "structure": {"cell": {"a": 4.491, "b": 7.179, "c": 15.571}, "sites": [["Ba", "1a", 0, 0, 0], ["Ba", "1a", 0, 0, 0.4936], ["Ba", "1b", 0, 0.5, 0.8269], ["Ba", "1c", 0.5, 0, 0.7431], ["Ba", "1d", 0.5, 0.5, 0.0864], ["Sr", "1b", 0, 0.5, 0.3317], ["Sr", "1c", 0.5, 0, 0.2496], ["Sr", "1d", 0.5, 0.5, 0.5757]], "relaxed_in": "r²SCAN", "starting_structure": "a calculated one from the Alexandria database"}, "values": {"mean_charges_e": {"Ba": 0.17, "Sr": -0.1}, "charges_of_unlike_sites_e": {"Ba1": 0.27, "Ba2": 0.26, "Ba3": 0.27, "Ba4": -0.02, "Ba5": 0.06, "Sr1": -0.18, "Sr2": -0.08, "Sr3": -0.04}, "mean_basin_volumes_Å3": {"Ba": 60.2, "Sr": 62.4}, "electrons_outside_the_atoms_per_formula_unit": 0.54}, "ground_state": {"method": "r²SCAN", "program": "our DFT code", "energy_above_hull_meV_per_atom": 0, "magnetic_order": "ferromagnetic", "kind_of_order_is_decided_in_this_method": false}, "notes_on_the_results": {"notes": ["The density has maxima away from the nuclei, whose 0.54 electrons per formula unit belong to no atom.", "The basins leave out 3% of the cell, where the density is under 0.001 electrons per bohr³ or belongs to no atom.", "The remaining notes are on the crystal's structure and ground state.", "The crystal's relaxation moved far from the starting structure.", "DFT often gives a metal weak moments that the real one lacks, so this one's may not be real."]}, "run_times": {"this_property": ["Our DFT code, r²SCAN single point with Bader charges (8 atoms, 216 k-points, spin-polarised): 7.6 min on 16 vCPUs (AMD EPYC)."]}}